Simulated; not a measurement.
{"formula": "TaC2H6TeCl5", "space_group": "Cmc2_1", "property": "band gap under pressure", "method": {"name": "r²SCAN+rVV10, from cells of slightly less and more volume with the shape and atoms relaxed, at 0 K", "program": "dft", "known_error": "In our tests of r²SCAN on nine mostly stiff crystals without moments, the gap's dE/d ln V was on average 1.0 eV from the measured one and its dE/dP 7 meV per GPa, though a soft crystal's error per GPa can be many times that."}, "notes": ["Its molecules, chains or layers are only weakly bound to one another, so the modulus, and any slope per GPa, is rough.", "The slopes leave out spin–orbit coupling, which can change them.", "The remaining notes are on the crystal's structure and ground state.", "In a crystal of molecules, the gap in r²SCAN+rVV10 was typically 35 to 45% narrower than by G₀W₀ in our tests.", "With spin–orbit coupling a gap in r²SCAN+rVV10 is usually too narrow, so it needn't be nearer the real one than the gap without."], "caution": "Some of these results are doubtful; see the notes after them.", "values": {"gap_slope_with_pressure_meV_per_GPa": -94.8, "gap_slope_with_log_volume_eV": 1.06, "least_direct_gap_slope_with_log_volume_eV": 1.06, "hydrostatic_bulk_modulus_GPa": 11.1}, "structure": {"cell": {"a": 8.055, "b": 11.981, "c": 10.759}, "sites": [["Ta", "4a", 0, 0.2101, 0], ["C", "8b", 0.1923, 0.4536, 0.205], ["H", "8b", 0.1654, 0.3877, 0.2717], ["H", "8b", 0.1921, 0.4643, 0.7481], ["H", "8b", 0.1904, 0.0619, 0.6582], ["Te", "4a", 0, 0.4516, 0.0686], ["Cl", "4a", 0, 0.0221, 0.9511], ["Cl", "4a", 0, 0.1815, 0.2142], ["Cl", "4a", 0, 0.2731, 0.7941], ["Cl", "8b", 0.2137, 0.2643, 0.5033]], "relaxed_in": "r²SCAN+rVV10", "starting_structure": "a measured one from the Crystallography Open Database"}, "ground_state": {"method": "r²SCAN+rVV10", "program": "dft", "energy_above_hull_meV_per_atom": 48, "band_gap_eV": 2.04, "band_gap_with_spin_orbit_eV": 1.93, "magnetic_order": "none"}, "notes_on_the_results": {"notes": ["With 2% less and more volume (steps of 0.02 in ln V), and the shape and atoms relaxed, the pressure changes by +0.24 and −0.20 GPa, which is a bulk modulus of 11.1 GPa. Each 1% of volume changes a by 0.28%, b by 0.34% and c by 0.37%.", "The r²SCAN+rVV10 gap changes by −21 meV when squeezed and by +21 meV when stretched, so dE/d ln V is 1.06 eV and dE/dP is −94.8 meV per GPa.", "The gap stays direct, so the least direct gap has nearly the same slope.", "Its elastic constants didn't settle whether the structure is mechanically stable, and these results are for it with its symmetry kept."]}, "run_times": {"this_property": ["r²SCAN+rVV10 relaxation in a fixed cell, 8 runs (30 atoms, 96 k-points): from 21 s (4 steps) to 89 s (7 steps) on 16 vCPUs, summing to 6.1 min.", "r²SCAN+rVV10 single point with band energies, 3 runs (30 atoms, 24 k-points, bands at 28 k-points): 18 to 21 s each on 16 vCPUs (Intel Xeon), summing to 58 s.", "Together these used 1.9 vCPU-hours."]}}